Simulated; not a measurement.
{"subject": "Diffusion of Ta in place of Si, with one Si vacancy, along the Σ5 (310)[001] symmetric tilt boundary of CoSi2 (fluorite)", "series": ["Vacancies, alone or with a guest, diffusing along the Σ5 (310)[001] symmetric tilt boundary of CoSi2 (fluorite), in which the moving element changes", "Diffusion of Ta in place of Si, with one Si vacancy, along grain boundaries of CoSi2 (fluorite), in which the boundary changes"], "method": "Plane-wave PAW r²SCAN, at a cutoff of 510 eV, with no spin–orbit coupling, zero-point energy, tunnelling or entropy. The periodic cell has 174 sites and one defect, 8.4 Å from its images. Its size is fixed, as are the atoms at its second boundary, 12.4 Å away. The perfect crystal's cell has 96 sites, and meshes that are about as dense. A learned potential proposed the defect's forms and the hops between them, some of several atoms at once, within about 4.5 Å of the boundary. An optimiser of ours then relaxed on r²SCAN's forces the forms that might be lowest, and the forms and saddles of the lowest routes, aiming at 0.03 eV/Å, on 4 k-points and with a Gaussian smearing of 0.25 eV. Those runs had no spin. It passed by those of the host's hops that the potential, corrected by the case's DFT results, put about 0.3 eV or more under their route's top. For some lesser hop it found only a path that stays under the route's top, and no saddle. Hops in which atoms pass from site to site in a ring round the cell, or that take an antisite about half its width from the rest of the defect, were left out. Each relaxed hop was traced from end to end, in steps that move no atom by more than about 1 Å, so a short one may have no points but its ends and its top. No frequencies were calculated. Each energy is a single point on 26 k-points, with a search for lower electronic states, extrapolated from a smearing of 0.15 eV. There the program solves a few k-points and interpolates to the rest, and the search's trials take a coarser mesh. The other methods are such single points on r²SCAN's deciding structures, on 26 k-points, scaled to their own volume of CoSi2: PBEsol (390 eV, lengths × 0.9993) and RPBE (390 eV, lengths × 1.0144). Lengths, charges and moments are r²SCAN's. A route is a chain of hops that carries Ta on without end, at least partly along the named direction, and its migration barrier is its highest point over that defect's lowest form. A guest and its vacancy or extra atom travel together, within about half the cell's width, so routes on which they part are left out. Of the host's atoms only Si was sent from site to site, so forms and routes with antisites weren't sought, though any that turned up count. They could raise or lower the barrier. Each migration barrier counts from the lowest state in its own cell, so where the boundary binds the mover it can have a higher one than the crystal and still carry more.", "known_errors": "In random cases without a gap, a second search, twice as hard and on another potential, changed the easiest direction's value by 0.03 eV on average (2% of the mean value), and by over 0.1 eV in 4 of 32, and the other direction's by 0.02 eV on average (1% of the mean value), and by over 0.1 eV in 3 of 32. In tests, mostly of metals' grain boundaries, a new search in a cell of about twice the area changed the easiest direction's value by 0.15 eV on average (8% of the mean value), and by over 0.1 eV in 7 of 12, and the other direction's by 0.13 eV on average (6% of the mean value), and by over 0.1 eV in 3 of 11. One ordered boundary or interface at 0 K isn't a real one, which is more disordered and has many routes. ", "lab_check": "Too few measurements could be compared to pass or fail our migration barriers in conducting compounds. The mean error of r²SCAN was 1.56 eV for 3 loosely measured activation energies of guests in films of TiN (205% of their size, with all of ours too high). Such measurements disagree widely, and a film may have open gaps between its grains.", "clean_boundary": {"method": "r²SCAN", "crystal": "fluorite", "sigma": 5, "disorientation_deg": 36.87, "energy_J_m2": 1.29, "excess_volume_A": 0.22, "roomiest_hole_radius_A": 2.49, "roomiest_hole_radius_in_the_bulk_A": 2.3, "repeat_in_coincidence_cells": 2, "found_by": "A search of 6,984 trials on interatomic potentials, ranked by the learned PET-MAD, varied the grains' slide, the boundary's number of atoms and its repeat, at the crystal's composition. r²SCAN relaxed the lowest candidates, and this is the lowest of those that ended soundly, or the simplest that ties with it. Another form lies within 3% of its energy."}, "doubts": ["At the boundary a lone Si vacancy's lowest form has antisites in r²SCAN. Those weren't sought systematically beside the guest, so the pair may be only metastable, and its values don't compare with that vacancy's.", "Some of these results are doubtful; see the notes after them."], "in_the_perfect_crystal": [{"defect": "Ta in place of Si, with one Si vacancy", "searched": {"PET-MAD": {"starts": 109, "forms": 17, "paths": 57}, "r²SCAN": {"forms": 3, "paths": 2}}, "forms": [{"form": "A", "Ta": {"neighbours_A": {"Co": [2.38, 2.38, 2.38, 2.39], "Si": [2.68, 2.68, 2.68, 2.74, 2.74, 2.74]}, "next_atom_beyond_those_A": 3.67, "Voronoi_volume_A3": 14.5, "from_the_nearest_Si_site_A": 0.12, "Bader_charge_e": 1.37}, "emptiest_Si_site_before_it_was_emptied": {"neighbours_A": {"Co": [2.3, 2.3, 2.3, 2.3], "Si": [2.66, 2.66, 2.66, 2.66, 2.66, 2.66]}, "next_atom_beyond_those_A": 3.76, "Voronoi_volume_A3": 13.5}, "nearest_atom_to_that_site_now_A": 2.09, "Ta_to_that_A": 4.48, "over_the_lowest_form_eV": {"r²SCAN": 0.0}}, {"form": "B", "Ta": {"neighbours_A": {"Co": [2.35, 2.36, 2.38, 2.38], "Si": [2.69, 2.69, 2.7, 2.71, 2.73, 2.73]}, "next_atom_beyond_those_A": 3.7, "Voronoi_volume_A3": 14.4, "from_the_nearest_Si_site_A": 0.07, "Bader_charge_e": 1.36}, "emptiest_Si_site_before_it_was_emptied": {"neighbours_A": {"Co": [2.3, 2.3, 2.3, 2.3], "Si": [2.66, 2.66, 2.66, 2.66, 2.66, 2.66]}, "next_atom_beyond_those_A": 3.76, "Voronoi_volume_A3": 13.5}, "nearest_atom_to_that_site_now_A": 2.15, "Ta_to_that_A": 3.7, "over_the_lowest_form_eV": {"r²SCAN": 0.38}}, {"form": "C", "Ta": {"neighbours_A": {"Co": [2.34, 2.34, 2.41, 2.41], "Si": [2.72, 2.72, 2.72, 2.72, 2.82]}, "next_atom_beyond_those_A": 3.63, "Voronoi_volume_A3": 15.8, "from_the_nearest_Si_site_A": 0.21, "Bader_charge_e": 1.35}, "emptiest_Si_site_before_it_was_emptied": {"neighbours_A": {"Co": [2.3, 2.3, 2.3, 2.3], "Si": [2.66, 2.66, 2.66, 2.66, 2.66, 2.66]}, "next_atom_beyond_those_A": 3.76, "Voronoi_volume_A3": 13.5}, "nearest_atom_to_that_site_now_A": 2.11, "Ta_to_that_A": 2.44, "over_the_lowest_form_eV": {"r²SCAN": 0.51}}], "main_hops": [{"hop": 1, "between_forms": ["C", "C"], "atoms_that_move_A": [["Ta", 2.23]], "Ta_at_the_top": {"neighbours_A": {"Co": [2.3, 2.3]}, "next_atom_beyond_those_A": 3.0, "Voronoi_volume_A3": 17.2, "Bader_charge_e": 1.34}, "top_over_its_two_ends_eV": {"r²SCAN": [1.34, 1.34]}, "top_over_the_lowest_form_eV": {"r²SCAN": 1.85}}, {"hop": 2, "between_forms": ["B", "C"], "atoms_that_move_A": [["Si", 2.75]], "Si_at_the_top": {"neighbours_A": {"Co": [2.1, 2.1]}, "next_atom_beyond_those_A": 2.7, "Voronoi_volume_A3": 15.8, "Bader_charge_e": 0.79}, "top_over_its_two_ends_eV": {"r²SCAN": [1.8, 1.68]}, "top_over_the_lowest_form_eV": {"r²SCAN": 2.18}}], "lowest_route_in_any_direction": {"hops_in_a_repeat": 10, "repeat_A": 5.32, "highest_hop": 2, "migration_barrier_eV": {"r²SCAN": 2.18, "PBEsol": 1.99, "RPBE": 1.92}}}], "at_the_boundary": [{"defect": "Ta in place of Si, with one Si vacancy", "searched": {"PET-MAD": {"starts": 673, "forms": 518, "paths": 1026}, "r²SCAN": {"forms": 97, "paths": 50, "further_tops_looked_at": 39}}, "forms": [{"form": "A", "Ta": {"height_A": 0.0, "neighbours_A": {"Si": [2.53, 2.53, 2.56, 2.58, 2.59, 2.7, 2.73, 2.74, 2.81], "Co": [2.7, 2.71, 2.83, 2.85, 2.86]}, "next_atom_beyond_those_A": 4.3, "Voronoi_volume_A3": 13.2, "from_the_nearest_Si_site_A": 2.27, "Bader_charge_e": 1.18, "moment_muB": -0.0}, "emptiest_Si_site_before_it_was_emptied": {"height_A": 0.02, "neighbours_A": {"Co": [2.24, 2.26, 2.27], "Si": [2.42, 2.46, 2.46, 2.66]}, "next_atom_beyond_those_A": 2.93, "Voronoi_volume_A3": 13.5}, "nearest_atom_to_that_site_now_A": 2.08, "Ta_to_that_A": 3.85, "host_atoms_well_off_their_sites": 3, "over_the_lowest_form_eV": {"r²SCAN": 0.0}}, {"form": "B", "Ta": {"height_A": 0.66, "neighbours_A": {"Si": [2.5, 2.52, 2.59, 2.7, 2.72, 3.08, 3.09], "Co": [2.58, 2.64, 2.64, 2.76, 2.99, 3.14, 3.15]}, "next_atom_beyond_those_A": 3.83, "Voronoi_volume_A3": 14.8, "from_the_nearest_Si_site_A": 1.09, "Bader_charge_e": 1.2, "moment_muB": -0.02}, "emptiest_Si_site_before_it_was_emptied": {"height_A": 0.96, "neighbours_A": {"Co": [2.18], "Si": [2.39, 2.44, 2.46, 2.51, 2.67, 2.7]}, "next_atom_beyond_those_A": 3.3, "Voronoi_volume_A3": 15.0}, "nearest_atom_to_that_site_now_A": 2.06, "Ta_to_that_A": 2.76, "over_the_lowest_form_eV": {"r²SCAN": 0.63}}, {"form": "C", "Ta": {"height_A": 0.5, "neighbours_A": {"Co": [2.43, 2.55, 2.66], "Si": [2.52, 2.74, 2.83, 2.85, 2.95]}, "next_atom_beyond_those_A": 3.11, "Voronoi_volume_A3": 17.4, "from_the_nearest_Si_site_A": 0.71, "Bader_charge_e": 1.32}, "emptiest_Si_site_before_it_was_emptied": {"height_A": 1.23, "neighbours_A": {"Co": [2.22, 2.29, 2.37], "Si": [2.41, 2.53, 2.54, 2.58, 2.62, 2.8]}, "next_atom_beyond_those_A": 3.51, "Voronoi_volume_A3": 13.5}, "nearest_atom_to_that_site_now_A": 1.75, "Ta_to_that_A": 1.75, "over_the_lowest_form_eV": {"r²SCAN": 1.56}}, {"form": "D", "Ta": {"height_A": 0.18, "neighbours_A": {"Si": [2.54, 2.64, 2.64, 2.7, 2.72, 2.82, 3.09, 3.11, 3.16], "Co": [3.15, 3.21]}, "next_atom_beyond_those_A": 3.25, "Voronoi_volume_A3": 17.5, "from_the_nearest_Si_site_A": 1.16, "Bader_charge_e": 1.07}, "emptiest_Si_site_before_it_was_emptied": {"height_A": 2.81, "neighbours_A": {"Co": [2.26, 2.28, 2.31], "Si": [2.46, 2.62, 2.63, 2.65, 2.73, 2.8]}, "next_atom_beyond_those_A": 2.99, "Voronoi_volume_A3": 14.3}, "nearest_atom_to_that_site_now_A": 2.06, "Ta_to_that_A": 3.49, "host_atoms_well_off_their_sites": 1, "over_the_lowest_form_eV": {"r²SCAN": 1.71}}, {"form": "E", "Ta": {"height_A": 0.15, "neighbours_A": {"Co": [2.44, 2.61, 2.62, 2.68, 2.71], "Si": [2.53, 2.54, 2.67, 2.68, 2.85]}, "next_atom_beyond_those_A": 3.14, "Voronoi_volume_A3": 14.8, "from_the_nearest_Si_site_A": 0.11, "Bader_charge_e": 1.29}, "emptiest_Si_site_before_it_was_emptied": {"height_A": 3.7, "neighbours_A": {"Co": [2.29, 2.29, 2.32, 2.36], "Si": [2.59, 2.62, 2.63, 2.63, 2.66, 2.77]}, "next_atom_beyond_those_A": 3.66, "Voronoi_volume_A3": 13.5}, "nearest_atom_to_that_site_now_A": 2.11, "Ta_to_that_A": 3.87, "over_the_lowest_form_eV": {"r²SCAN": 1.89}}, {"form": "F", "Ta": {"height_A": 0.64, "neighbours_A": {"Co": [2.45, 2.48, 2.56, 2.95, 3.05], "Si": [2.6, 2.79, 2.83, 2.83, 2.9]}, "next_atom_beyond_those_A": 3.23, "Voronoi_volume_A3": 16.4, "from_the_nearest_Si_site_A": 0.61, "Bader_charge_e": 1.28}, "emptiest_Si_site_before_it_was_emptied": {"height_A": 1.23, "neighbours_A": {"Co": [2.22, 2.29, 2.37], "Si": [2.41, 2.53, 2.54, 2.58, 2.62, 2.8]}, "next_atom_beyond_those_A": 3.51, "Voronoi_volume_A3": 13.5}, "nearest_atom_to_that_site_now_A": 2.03, "Ta_to_that_A": 2.03, "over_the_lowest_form_eV": {"r²SCAN": 1.9}}, {"form": "G", "Ta": {"height_A": 0.12, "neighbours_A": {"Si": [2.69, 2.69, 2.72, 2.73, 2.81, 2.88, 3.11, 3.21], "Co": [2.82, 3.11, 3.2]}, "next_atom_beyond_those_A": 3.41, "Voronoi_volume_A3": 18.0, "from_the_nearest_Si_site_A": 1.3, "Bader_charge_e": 1.09, "moment_muB": -0.04}, "emptiest_Si_site_before_it_was_emptied": {"height_A": 0.02, "neighbours_A": {"Co": [2.28, 2.31, 2.34, 2.34, 2.39]}, "next_atom_beyond_those_A": 2.67, "Voronoi_volume_A3": 13.3}, "nearest_atom_to_that_site_now_A": 1.79, "Ta_to_that_A": 1.79, "host_atoms_well_off_their_sites": 1, "over_the_lowest_form_eV": {"r²SCAN": 1.98}}, {"form": "H", "Ta": {"height_A": 0.87, "neighbours_A": {"Co": [2.33], "Si": [2.49, 2.49, 2.55, 2.72, 2.76, 2.82]}, "next_atom_beyond_those_A": 3.01, "Voronoi_volume_A3": 16.7, "from_the_nearest_Si_site_A": 0.54, "Bader_charge_e": 1.04, "moment_muB": -0.01}, "emptiest_Si_site_before_it_was_emptied": {"height_A": 0.01, "neighbours_A": {"Co": [2.25, 2.26, 2.31, 2.32], "Si": [2.42, 2.43, 2.67]}, "next_atom_beyond_those_A": 3.09, "Voronoi_volume_A3": 13.7}, "nearest_atom_to_that_site_now_A": 2.12, "Ta_to_that_A": 3.19, "over_the_lowest_form_eV": {"r²SCAN": 2.42}}, {"form": "I", "Ta": {"height_A": 0.94, "neighbours_A": {"Co": [2.43, 2.46, 2.54, 3.17], "Si": [2.53, 2.55, 2.64, 2.79, 2.81, 2.82, 3.13]}, "next_atom_beyond_those_A": 3.52, "Voronoi_volume_A3": 15.3, "from_the_nearest_Si_site_A": 0.45, "Bader_charge_e": 1.23}, "emptiest_Si_site_before_it_was_emptied": {"height_A": 1.98, "neighbours_A": {"Co": [2.29, 2.31, 2.38, 2.5], "Si": [2.46, 2.59, 2.6, 2.61, 2.64, 2.69]}, "next_atom_beyond_those_A": 3.67, "Voronoi_volume_A3": 13.4}, "nearest_atom_to_that_site_now_A": 1.75, "Ta_to_that_A": 3.89, "host_atoms_well_off_their_sites": 1, "over_the_lowest_form_eV": {"r²SCAN": 2.8}}], "main_hops": [{"hop": 1, "between_forms": ["H", "B"], "atoms_that_move_A": [["Ta", 2.22]], "Ta_at_the_top": {"height_A": 0.79, "neighbours_A": {"Co": [2.33], "Si": [2.43, 2.49, 2.52]}, "next_atom_beyond_those_A": 2.84, "Voronoi_volume_A3": 17.3, "Bader_charge_e": 1.08, "moment_muB": -0.02}, "top_over_its_two_ends_eV": {"r²SCAN": [0.13, 1.91]}, "top_over_the_lowest_form_eV": {"r²SCAN": 2.54}}, {"hop": 2, "between_forms": ["D", "one that isn't listed"], "atoms_that_move_A": [["Si", 2.74]], "Si_at_the_top": {"height_A": 2.14, "neighbours_A": {"Co": [2.23, 2.26]}, "next_atom_beyond_those_A": 2.74, "Voronoi_volume_A3": 16.6, "Bader_charge_e": 0.27}, "top_over_the_lowest_form_eV": {"r²SCAN": 2.55}}, {"hop": 3, "between_forms": ["G", "D"], "atoms_that_move_A": [["Si", 2.82], ["Ta", 0.91]], "Ta_at_the_top": {"height_A": 0.12, "neighbours_A": {"Si": [2.5, 2.63, 2.63, 2.65, 2.79, 2.79, 2.84, 3.13, 3.17], "Co": [3.06, 3.11]}, "next_atom_beyond_those_A": 3.28, "Voronoi_volume_A3": 16.9, "Bader_charge_e": 1.04, "moment_muB": -0.01}, "top_over_its_two_ends_eV": {"r²SCAN": [0.63, 0.9]}, "top_over_the_lowest_form_eV": {"r²SCAN": 2.61}}, {"hop": 4, "between_forms": ["one that isn't listed", "one that isn't listed"], "atoms_that_move_A": [["Si", 2.12]], "Si_at_the_top": {"height_A": 1.6, "neighbours_A": {"Co": [2.24, 2.31, 2.84], "Si": [2.35, 2.38, 2.43, 2.67], "Ta": [2.71]}, "next_atom_beyond_those_A": 3.25, "Voronoi_volume_A3": 15.4, "Bader_charge_e": 0.14}, "top_over_the_lowest_form_eV": {"r²SCAN": 2.63}}, {"hop": 5, "between_forms": ["one that isn't listed", "E"], "atoms_that_move_A": [["Si", 2.53]], "Si_at_the_top": {"height_A": 2.97, "neighbours_A": {"Co": [2.14, 2.15]}, "next_atom_beyond_those_A": 2.51, "Voronoi_volume_A3": 16.1, "Bader_charge_e": 0.58}, "top_over_the_lowest_form_eV": {"r²SCAN": 2.94}}, {"hop": 6, "between_forms": ["I", "C"], "atoms_that_move_A": [["Si", 2.19], ["Ta", 1.44], ["Si", 0.9]], "Ta_at_the_top": {"height_A": 0.73, "neighbours_A": {"Co": [2.48, 2.5, 2.56], "Si": [2.54, 2.67, 2.76, 2.8, 2.85, 2.96, 3.1]}, "next_atom_beyond_those_A": 3.26, "Voronoi_volume_A3": 16.5, "Bader_charge_e": 1.31, "moment_muB": 0.0}, "top_over_its_two_ends_eV": {"r²SCAN": [0.19, 1.42]}, "top_over_the_lowest_form_eV": {"r²SCAN": 2.99}}, {"hop": 7, "between_forms": ["E", "F"], "atoms_that_move_A": [["Si", 2.65]], "Si_at_the_top": {"height_A": 2.18, "neighbours_A": {"Co": [2.12, 2.12]}, "next_atom_beyond_those_A": 2.57, "Voronoi_volume_A3": 15.7, "Bader_charge_e": 0.53}, "top_over_its_two_ends_eV": {"r²SCAN": [1.18, 1.17]}, "top_over_the_lowest_form_eV": {"r²SCAN": 3.07}}], "lowest_route_along_[001]": {"hops_in_a_repeat": 23, "repeat_A": {"[001]": 10.63, "[1-30]": 0.0}, "highest_hop": 4, "migration_barrier_eV": {"r²SCAN": 2.63, "PBEsol": 2.47, "RPBE": 2.4}}, "lowest_route_along_[1-30]": {"hops_in_a_repeat": 19, "repeat_A": {"[001]": 0.0, "[1-30]": 8.4}, "highest_hop": 7, "migration_barrier_eV": {"r²SCAN": 3.07, "PBEsol": 2.73, "RPBE": 2.61}}}], "result": {"in the perfect crystal": {"migration_barrier_eV": {"r²SCAN": 2.18, "PBEsol": 1.99, "RPBE": 1.92}}, "along [001]": {"migration_barrier_eV": {"r²SCAN": 2.63, "PBEsol": 2.47, "RPBE": 2.4}}, "along [1-30]": {"migration_barrier_eV": {"r²SCAN": 3.07, "PBEsol": 2.73, "RPBE": 2.61}}, "segregation_energy_eV_negative_if_bound": {"r²SCAN": -2.5, "PBEsol": -2.31, "RPBE": -2.01}, "easiest_top_over_the_lowest_state_in_the_perfect_crystal_eV": {"r²SCAN": 0.13, "PBEsol": 0.15, "RPBE": 0.39}, "easiest_direction_less_the_perfect_crystal_eV": {"r²SCAN": 0.45, "PBEsol": 0.47, "RPBE": 0.47}, "agreement": "The methods agree on the sign. In r²SCAN, PBEsol and RPBE the migration barrier is higher along the boundary. They span 0.02 eV, or 4% of the largest.", "with_the_segregation_energy_counted": {"about": "That difference plus the segregation energy is the change in the activation energy of the flux that this defect carries, while it's dilute and in equilibrium with the perfect crystal. A strongly bound one soon fills its sites, and then gains less. Another defect may carry more.", "easiest_direction_less_the_perfect_crystal_eV": {"r²SCAN": -2.05, "PBEsol": -1.84, "RPBE": -1.53}, "agreement": "The methods agree on the sign. In r²SCAN, PBEsol and RPBE that flux has a lower activation energy along the boundary. They span 0.52 eV, or 25% of the largest."}, "log10_rates": {"about": "The common logarithm of (kT/h) exp(−E/kT), per second, with that migration barrier as E. The prefactor is assumed, and entropies and correlation are left out, so it may be off by a few powers of ten. It's for a defect that is already there.", "at_100_C": {"easiest direction": {"r²SCAN": -22.6, "PBEsol": -20.5, "RPBE": -19.5, "spread": 3.1}, "perfect crystal": {"r²SCAN": -16.6, "PBEsol": -14.0, "RPBE": -13.0, "spread": 3.6}}, "at_400_C": {"easiest direction": {"r²SCAN": -6.5, "PBEsol": -5.3, "RPBE": -4.8, "spread": 1.7}, "perfect crystal": {"r²SCAN": -3.2, "PBEsol": -1.8, "RPBE": -1.2, "spread": 2.0}}}}, "structures": {"of": "Ta in place of Si, with one Si vacancy, at the boundary, relaxed in r²SCAN", "cell_A": [[10.6311, 0.0, 0.0], [0.0, 8.4046, 0.0], [0.0, 0.0, 24.8159]], "boundary_at_z_A": 12.41, "symbols": "Co Co Co Co Co Co Co Co Co Co Si Si Si Si Si Si Si Si Si Si Si Si Si Si Si Si Si Si Si Si Co Co Co Co Co Co Co Co Co Co Co Co Co Co Co Co Co Co Co Co Co Co Co Co Co Co Co Co Co Co Co Co Co Co Co Co Co Co Co Co Co Co Co Co Co Co Co Co Si Si Si Si Si Si Si Si Si Si Si Si Si Si Si Si Si Si Si Si Si Si Si Si Si Si Si Si Si Si Si Si Si Si Si Si Si Si Si Si Si Si Si Si Si Si Si Si Si Si Si Si Si Si Si Si Si Si Si Si Si Si Si Si Si Si Si Si Si Si Si Si Si Si Si Si Si Si Si Si Si Si Si Si Si Si Si Si Si Si Si Si Si Si Ta", "lowest_form_A": [[2.72, 0.79, 0.03], [8.02, 0.85, 0.06], [5.47, 6.51, 1.22], [7.83, 4.4, 1.83], [2.63, 4.32, 1.97], [8.08, 4.06, 22.85], [5.45, 6.57, 23.54], [0.08, 6.29, 23.7], [10.61, 3.74, 24.37], [4.04, 4.79, 24.64], [3.66, 7.07, 0.01], [0.06, 6.96, 0.96], [9.3, 2.71, 1.14], [1.3, 2.67, 1.15], [3.94, 2.69, 1.15], [6.72, 2.5, 1.17], [1.42, 0.26, 1.95], [9.24, 0.24, 1.96], [4.04, 0.05, 1.97], [6.64, 0.03, 1.98], [1.36, 8.12, 22.98], [9.35, 8.11, 22.99], [9.25, 2.19, 23.51], [1.4, 2.17, 23.52], [6.73, 2.35, 23.58], [3.94, 2.54, 23.59], [6.38, 4.64, 24.62], [8.87, 5.31, 24.75], [1.8, 5.15, 24.79], [7.25, 7.15, 24.79], [5.31, 1.78, 2.72], [10.61, 1.84, 2.81], [2.65, 7.71, 3.64], [8.02, 7.72, 3.68], [10.6, 5.18, 4.47], [5.31, 5.14, 4.57], [7.98, 2.65, 5.32], [2.64, 2.63, 5.35], [10.64, 0.11, 6.24], [5.32, 0.13, 6.15], [2.63, 6.01, 7.04], [8.01, 6.01, 7.06], [-0.01, 3.49, 7.91], [5.31, 3.5, 7.83], [2.72, 0.92, 8.75], [7.99, 0.96, 8.75], [0.02, 6.81, 9.74], [5.32, 6.93, 9.54], [7.81, 4.25, 10.44], [2.7, 4.24, 10.4], [5.4, 1.97, 11.22], [10.72, 1.8, 11.22], [-1.17, 3.61, 12.29], [5.62, 4.52, 12.3], [7.94, 7.5, 12.4], [2.81, 7.44, 12.43], [5.34, 1.73, 13.52], [2.64, 4.02, 14.23], [7.84, 4.09, 14.31], [5.32, 6.69, 15.23], [0.02, 6.64, 15.02], [7.96, 0.75, 16.02], [2.68, 0.73, 16.03], [-0.02, 3.28, 16.83], [5.29, 3.29, 16.9], [2.65, 5.78, 17.7], [7.98, 5.8, 17.72], [0.01, 8.28, 18.51], [5.32, 8.3, 18.63], [7.97, 2.41, 19.42], [2.65, 2.39, 19.4], [10.61, 4.89, 20.21], [5.31, 4.92, 20.31], [8.04, 7.49, 21.15], [2.66, 7.46, 21.16], [10.63, 1.37, 21.95], [5.31, 1.64, 22.03], [2.46, 4.04, 22.77], [9.27, 5.99, 2.79], [1.35, 5.99, 2.82], [3.98, 5.96, 2.88], [6.68, 6.0, 3.01], [9.25, 3.52, 3.62], [6.62, 3.48, 3.66], [1.34, 3.5, 3.66], [3.98, 3.46, 3.68], [1.3, 0.97, 4.51], [3.99, 0.98, 4.49], [6.64, 0.97, 4.49], [9.34, 0.98, 4.54], [1.32, 6.85, 5.34], [3.97, 6.85, 5.35], [9.32, 6.86, 5.37], [6.67, 6.85, 5.38], [1.3, 4.32, 6.18], [9.31, 4.32, 6.19], [3.94, 4.32, 6.19], [6.68, 4.33, 6.2], [9.3, 1.81, 7.05], [1.35, 1.79, 7.06], [3.98, 1.79, 7.03], [6.67, 1.79, 7.02], [1.31, 7.67, 7.95], [9.34, 7.67, 7.95], [4.01, 7.68, 7.84], [6.65, 7.72, 7.87], [9.27, 5.14, 8.74], [1.33, 5.14, 8.71], [6.64, 5.17, 8.69], [3.99, 5.17, 8.69], [9.31, 2.68, 9.68], [4.03, 2.61, 9.52], [1.36, 2.61, 9.52], [6.62, 2.62, 9.46], [4.06, 0.17, 10.6], [6.66, 0.17, 10.55], [9.2, 0.16, 10.44], [1.53, 0.14, 10.47], [1.53, 5.97, 11.13], [9.26, 5.77, 11.19], [4.1, 5.94, 11.14], [6.68, 6.1, 11.11], [3.74, 3.3, 12.31], [1.26, 3.69, 12.2], [7.26, 2.96, 12.35], [10.56, 1.77, 13.41], [1.48, 5.79, 13.57], [9.29, 5.61, 13.54], [6.71, 5.95, 13.63], [4.08, 5.77, 13.59], [9.1, 8.28, 14.35], [1.57, 8.3, 14.33], [6.6, 8.39, 14.26], [4.07, 8.37, 14.25], [1.38, 2.42, 15.25], [9.19, 2.51, 15.23], [6.59, 2.44, 15.24], [4.0, 2.43, 15.21], [1.33, 4.94, 16.01], [3.96, 4.94, 16.02], [9.27, 4.97, 16.02], [6.63, 4.96, 16.07], [9.32, 7.46, 16.83], [6.63, 7.49, 16.91], [4.0, 7.48, 16.93], [1.32, 7.44, 16.83], [9.3, 1.58, 17.72], [6.63, 1.59, 17.73], [1.33, 1.58, 17.7], [3.99, 1.57, 17.73], [9.28, 4.08, 18.54], [1.33, 4.08, 18.54], [6.64, 4.12, 18.57], [3.97, 4.1, 18.59], [1.34, 6.6, 19.41], [9.31, 6.62, 19.41], [6.66, 6.62, 19.45], [3.98, 6.61, 19.44], [9.31, 0.72, 20.19], [1.34, 0.69, 20.22], [6.64, 0.74, 20.29], [4.0, 0.74, 20.3], [1.28, 3.17, 21.06], [9.33, 3.19, 21.08], [3.92, 3.26, 21.09], [6.68, 3.26, 21.11], [1.32, 5.76, 21.84], [6.73, 5.72, 21.88], [9.33, 5.74, 21.91], [3.96, 5.68, 22.04], [6.66, 8.32, 22.75], [4.02, 8.32, 22.78], [10.64, -0.61, 12.41]], "top_of_the_easiest_route_A": [[2.72, 0.79, 0.03], [8.02, 0.85, 0.06], [5.47, 6.51, 1.22], [7.83, 4.4, 1.83], [2.63, 4.32, 1.97], [8.08, 4.06, 22.85], [5.45, 6.57, 23.54], [0.08, 6.29, 23.7], [10.61, 3.74, 24.37], [4.04, 4.79, 24.64], [3.66, 7.07, 0.01], [0.06, 6.96, 0.96], [9.3, 2.71, 1.14], [1.3, 2.67, 1.15], [3.94, 2.69, 1.15], [6.72, 2.5, 1.17], [1.42, 0.26, 1.95], [9.24, 0.24, 1.96], [4.04, 0.05, 1.97], [6.64, 0.03, 1.98], [1.36, 8.12, 22.98], [9.35, 8.11, 22.99], [9.25, 2.19, 23.51], [1.4, 2.17, 23.52], [6.73, 2.35, 23.58], [3.94, 2.54, 23.59], [6.38, 4.64, 24.62], [8.87, 5.31, 24.75], [1.8, 5.15, 24.79], [7.25, 7.15, 24.79], [5.31, 1.77, 2.72], [10.6, 1.84, 2.81], [2.65, 7.7, 3.63], [8.0, 7.71, 3.67], [10.59, 5.16, 4.47], [5.3, 5.13, 4.56], [7.95, 2.63, 5.32], [2.65, 2.61, 5.34], [10.61, 0.09, 6.19], [5.3, 0.11, 6.2], [2.66, 5.98, 7.0], [7.94, 5.99, 7.02], [-0.01, 3.43, 7.89], [5.31, 3.45, 7.9], [2.55, 0.86, 8.74], [7.98, 0.91, 8.8], [-0.03, 6.78, 9.57], [5.28, 6.79, 9.64], [8.1, 4.31, 10.42], [2.62, 4.27, 10.43], [5.14, 1.87, 11.12], [10.69, 4.2, 10.22], [-0.4, 4.64, 12.53], [6.45, 3.7, 12.33], [7.96, 7.79, 12.42], [2.44, 7.58, 12.42], [4.95, 1.94, 13.6], [2.83, 4.12, 14.25], [8.02, 4.25, 14.35], [5.26, 6.74, 15.1], [-0.02, 6.71, 15.28], [7.94, 0.83, 15.98], [2.52, 0.86, 15.98], [0.09, 3.21, 16.76], [5.36, 3.37, 16.98], [2.7, 5.85, 17.72], [7.97, 5.82, 17.74], [-0.01, 8.31, 18.59], [5.31, 8.34, 18.56], [8.0, 2.44, 19.41], [2.68, 2.42, 19.43], [10.62, 4.89, 20.18], [5.32, 4.95, 20.34], [8.03, 7.5, 21.15], [2.67, 7.47, 21.17], [10.63, 1.38, 21.96], [5.32, 1.64, 22.03], [2.45, 4.05, 22.78], [9.26, 5.98, 2.79], [1.34, 5.98, 2.83], [3.98, 5.96, 2.87], [6.67, 6.0, 3.0], [9.23, 3.51, 3.62], [6.62, 3.46, 3.66], [1.34, 3.49, 3.66], [3.97, 3.45, 3.67], [1.3, 0.95, 4.5], [4.0, 0.96, 4.5], [6.62, 0.95, 4.51], [9.31, 0.98, 4.51], [1.32, 6.83, 5.32], [3.98, 6.84, 5.33], [9.28, 6.83, 5.36], [6.63, 6.85, 5.36], [1.3, 4.3, 6.16], [9.29, 4.29, 6.18], [3.98, 4.27, 6.2], [6.63, 4.29, 6.21], [9.27, 1.78, 7.03], [1.31, 1.77, 7.0], [3.94, 1.75, 7.06], [6.66, 1.77, 7.06], [1.28, 7.61, 7.86], [9.28, 7.66, 7.87], [3.98, 7.66, 7.9], [6.61, 7.66, 7.91], [9.24, 5.16, 8.64], [1.38, 5.16, 8.62], [6.64, 5.13, 8.72], [3.97, 5.13, 8.69], [9.24, 2.56, 9.56], [3.89, 2.61, 9.44], [1.36, 2.51, 9.58], [6.63, 2.68, 9.63], [3.9, 0.11, 10.48], [6.55, 0.1, 10.41], [9.29, 0.09, 10.52], [1.3, 0.06, 10.52], [1.26, 5.98, 11.22], [9.17, 6.13, 11.21], [3.83, 6.07, 11.16], [6.64, 5.87, 11.18], [4.16, 3.79, 12.2], [1.57, 3.57, 12.3], [6.83, 1.41, 12.44], [12.77, 2.01, 14.01], [1.29, 5.79, 13.67], [9.1, 6.12, 13.7], [6.62, 5.83, 13.56], [3.86, 6.01, 13.54], [9.32, 8.47, 14.3], [1.2, 8.27, 14.27], [6.53, 8.46, 14.38], [3.91, 8.44, 14.27], [-1.35, 2.51, 15.12], [8.61, 3.12, 12.42], [6.61, 2.59, 15.15], [3.99, 2.57, 15.48], [1.38, 4.97, 16.04], [4.02, 5.04, 16.06], [9.33, 4.96, 16.07], [6.64, 5.04, 16.06], [9.25, 7.54, 16.92], [6.63, 7.51, 16.87], [3.95, 7.58, 16.84], [1.34, 7.5, 16.92], [9.31, 1.6, 17.69], [6.65, 1.63, 17.73], [1.32, 1.59, 17.8], [3.98, 1.61, 17.75], [9.34, 4.08, 18.47], [1.37, 4.11, 18.52], [6.68, 4.15, 18.64], [3.99, 4.15, 18.64], [1.34, 6.62, 19.42], [9.31, 6.62, 19.42], [6.65, 6.66, 19.45], [4.0, 6.65, 19.46], [9.29, 0.74, 20.22], [1.37, 0.71, 20.25], [6.65, 0.76, 20.26], [4.01, 0.75, 20.3], [1.28, 3.18, 21.06], [9.34, 3.2, 21.08], [3.94, 3.28, 21.11], [6.7, 3.27, 21.11], [1.32, 5.76, 21.83], [6.76, 5.74, 21.9], [9.34, 5.74, 21.9], [3.94, 5.68, 22.06], [6.66, 8.33, 22.75], [4.03, 8.33, 22.78], [10.62, 1.51, 12.43]]}, "notes_on_the_results": {"doubts": ["For Ta in place of Si, with one Si vacancy, at the boundary: its route along [001] passes a form with an atom on another element's site, and such routes weren't sought systematically."]}, "run_times": ["search for forms and paths on the learned potential PET-MAD (173 atoms): 11,740 s on 16 vCPUs (AMD EPYC).", "r²SCAN relaxations of forms, paths and saddles in the DFT code, 31 runs (173 atoms): 12 to 225 s each on one H100.", "force constants on the learned potential PET-MAD, from which DFT's optimiser starts, 28 runs (173 atoms): 70 to 602 s each on 8 vCPUs (AMD EPYC, AMD EPYC 9755, Intel Xeon).", "search for forms and paths on the learned potential PET-MAD, 19 runs (95 to 173 atoms): 3 to 3,804 s each on 8 vCPUs (AMD EPYC, AMD EPYC 9755, Intel Xeon).", "r²SCAN single point, with a search for lower electronic states, in the DFT code, 16 runs (173 atoms): 49 to 80 s each on one H100.", "PBEsol stresses of the perfect crystal, for its lattice, in the DFT code (3 atoms): 6 s on 16 vCPUs (AMD EPYC).", "PBEsol single point, with a search for lower electronic states, in the DFT code, 4 runs (173 atoms): 21 to 24 s each on one H100.", "RPBE stresses of the perfect crystal, for its lattice, in the DFT code (3 atoms): 6 s on 16 vCPUs (AMD EPYC).", "RPBE single point, with a search for lower electronic states, in the DFT code, 4 runs (173 atoms): 23 to 33 s each on one H100.", "r²SCAN single point, with a search for lower electronic states, in the DFT code (174 atoms): 42 s on one H200.", "PBEsol single point, with a search for lower electronic states, in the DFT code (174 atoms): 25 s on one H200.", "RPBE single point, with a search for lower electronic states, in the DFT code (174 atoms): 19 s on one H200.", "r²SCAN relaxations of forms, paths and saddles in the DFT code, 4 runs (95 atoms): 314 to 634 s each on 8 vCPUs (AMD EPYC 9755).", "r²SCAN single point, with a search for lower electronic states, in the DFT code, 6 runs (95 to 96 atoms): 340 to 781 s each on 8 vCPUs (AMD EPYC, AMD EPYC 9755).", "PBEsol single point, with a search for lower electronic states, in the DFT code, 3 runs (95 to 96 atoms): 149 to 276 s each on 8 vCPUs (AMD EPYC, AMD EPYC 9755).", "RPBE single point, with a search for lower electronic states, in the DFT code, 3 runs (95 to 96 atoms): 137 to 271 s each on 8 vCPUs (AMD EPYC, AMD EPYC 9755)."]}